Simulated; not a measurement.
{"formula": "Ba5Pd2Sb", "space_group": "I4/mcm", "property": "electric field gradients and quadrupole couplings", "method": {"name": "r²SCAN", "program": "our DFT code", "known_error": "In our tests on 74 crystals, none a known magnet or with a U, 83 quadrupole couplings lay typically 10% from the measured ones, but small ones can be far off, and in four salts with nearly degenerate d orbitals Fe's Mössbauer splittings were mostly 1.6 to 3 times too large."}, "notes": ["The gradients are for atoms at rest. Vzz is the tensor's principal value of largest size. A coupling is the size of eQVzz/h, for the isotope's tabulated quadrupole moment Q (Stone, IAEA, INDC(NDS)-0833, 2021). A site's number counts its element's sites in the structure's order.", "Spin–orbit coupling is left out, which can move the gradients at and beside Sb. In our tests it moved some heavy elements' by next to nothing, and Bi's in Bi₂Se₃ by over half.", "The gradient at Pd is what is left of large parts that cancel. In our repeats of gradients over 0.3 × 10²¹ V/m² that passed our other checks, our DFT code's and VASP's sizes differed by over a quarter at 3 of 36 sites of Pd and 12 of 55 of Pt.", "The gradients are those of the magnetic state, whose order, uneven filling of the orbitals or slight distortion can give a site a gradient or an asymmetry that the structure's symmetry forbids. Where it makes a site's atoms differ, the largest is given. An NQR line leaves out the hyperfine field of that order, which would split it."], "caution": "Some of these results are doubtful; see the notes after them.", "values": {"sites": {"Ba1": {"Vzz_1e21_V_per_m2": 0.36, "asymmetry": 0.0, "isotope": "137Ba", "quadrupole_coupling_size_MHz": 2.08, "highest_NQR_line_MHz": 1.04}, "Ba2": {"Vzz_1e21_V_per_m2": 2.86, "asymmetry": 0.13, "isotope": "137Ba", "quadrupole_coupling_size_MHz": 16.3, "highest_NQR_line_MHz": 8.17}, "Pd": {"Vzz_1e21_V_per_m2": -6.29, "asymmetry": 0.17, "isotope": "105Pd", "quadrupole_coupling_size_MHz": 100, "highest_NQR_line_MHz": 30.0}, "Sb": {"Vzz_1e21_V_per_m2": 1.35, "asymmetry": 0.0, "Vzz_axis": "along c (towards a neighbouring Ba)", "isotope": "121Sb", "quadrupole_coupling_size_MHz": 17.8, "highest_NQR_line_MHz": 5.33}}}, "structure": {"cell": {"a": 8.789, "c": 15.452}, "sites": [["Ba", "4c", 0, 0, 0], ["Ba", "16l", 0.1669, 0.6669, 0.1384], ["Pd", "8h", 0.3785, 0.8785, 0], ["Sb", "4a", 0, 0, 0.25]], "relaxed_in": "r²SCAN", "starting_structure": "a guess, made by putting other elements into another crystal's structure, and relaxing or resizing it with learned potentials"}, "ground_state": {"method": "r²SCAN", "program": "our DFT code", "energy_above_hull_meV_per_atom": 37, "magnetic_order": "ferromagnetic", "kind_of_order_is_decided_in_this_method": false}, "notes_on_the_results": {"notes": ["By Löwdin's projections, Sb's p orbital along the axis of Vzz holds 1.31 electrons, and the two across it 1.31 each on average. These counts move charge from anions to cations, so they compare only between sites with like neighbours, and to about 0.03 electron. In our tests an imbalance of under 0.2 electron followed the gradient poorly.", "At Ba1, Ba2 and Pd, a coarser mesh of k-points may change the gradient by up to a quarter, or by 0.04 × 10²¹ V/m² where it is small.", "The remaining notes are on the crystal's structure and ground state.", "The magnetic order is undecided, since a rougher run with opposed spins, which are slight within the atomic spheres, ended near or below parallel spins and wasn't followed up. DFT often gives a metal weak moments that the real one lacks, so this one's may not be real."]}, "run_times": {"this_property": ["Our DFT code, r²SCAN single point with electric field gradients, 2 runs (16 atoms, spin-polarised): 54 s (144 k-points) and 88 s (300 k-points) on 16 vCPUs (AMD EPYC).", "Our DFT code, r²SCAN single point (16 atoms, 144 k-points, spin-polarised): 77 s on 16 vCPUs (AMD EPYC).", "Together these used 58 vCPU-minutes."]}}